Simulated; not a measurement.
{"formula": "TiCrIr2B2", "space_group": "P-62m", "property": "relaxed structure and formation energy", "method": {"name": "r²SCAN", "program": "dft", "known_error": "On magnetic metals in our tests, it missed measured formation enthalpies by 0.08 eV per atom and volumes by 2% on average. Its competing phases and elements may have used one too. Put on one zero, their energies agreed within 0.13 meV per atom in nine of ten, but about one magnetic run in fifty ended in another state."}, "notes": ["A learned potential took the relaxation's first steps, and DFT finished it. No distortion of lower symmetry was looked for, except any that an order of spins or orbitals brings, so the crystal may be unstable against one.", "The values with spin–orbit coupling rest on a further run, with no atom moved and the spins started along c. All the others leave it out.", "The hull is built from a list of measured and predicted phases of these elements, in the same method. Most of those were relaxed by a learned potential and then loosely by DFT, which in a few left the potential's cell as it was.", "In our tests the cohesive energies of 22 transition metals missed by 0.4 eV per atom on average, and a compound carries its elements' errors in proportion.", "The states at the Fermi level are averaged over about 0.1 eV.", "A label such as B1 counts that element's sites, in the structure's order.", "Our list of phases has no other structure of this formula, so none was compared.", "r²SCAN puts the magnetic metals Cr, Fe and Co too low in energy beside many of their compounds, so one that has been made can seem unstable, most of all where that element is among its competing phases. In our tests, the formation energies of CoSb, Co₂P, Zr₂Co, HfCo₂, FeGe, FeSi and Cr₃Si lay about 0.1 to 0.2 eV per atom above measured ones, but those of Pt's alloys with Cr or Fe (CrPt₃, FePt, FePt₃ and Fe₃Pt) lay about as far below.", "r²SCAN can give a metal moments that are too large, or that the real one lacks, and can choose the wrong order."], "caution": "Some of these results are doubtful; see the notes after them.", "structure": {"cell": {"a": 8.5, "c": 3.246}, "sites": [["Ti", "3f", 0.415, 0, 0], ["Cr", "3f", 0.8244, 0, 0], ["Ir", "6k", 0.1873, 0.7259, 0.5], ["B", "1b", 0, 0, 0.5], ["B", "2c", "1/3", "2/3", 0], ["B", "3g", 0.2035, 0, 0.5]], "relaxed_in": "r²SCAN", "before_relaxation": {"source": "a calculated one from the Materials Project", "space_group": "P-62m", "cell": {"a": 8.585, "c": 3.194}, "sites": [["Ti", "3f", 0.4104, 0, 0], ["Cr", "3f", 0.8302, 0, 0], ["Ir", "6k", 0.1847, 0.7233, 0.5], ["B", "1b", 0, 0, 0.5], ["B", "2c", "1/3", "2/3", 0], ["B", "3g", 0.2028, 0, 0.5]]}}, "values": {"formation_energy_eV_per_atom": -0.663, "energy_above_hull_meV_per_atom": 46, "cohesive_energy_eV_per_atom": 6.46, "band_gap_eV": 0.0, "states_at_fermi_level_per_eV_per_atom": 0.31, "unenhanced_sommerfeld_coefficient_mJ_per_K2_per_mol_of_atoms": 0.73, "density_g_per_cm3": 12.41, "volume_Å3_per_atom": 11.28, "magnetic_order": "ferrimagnetic", "kind_of_order_is_decided_in_this_method": false, "net_moment_μB_per_formula_unit": 0.69, "formation_energy_with_spin_orbit_eV_per_atom": -0.658, "band_gap_with_spin_orbit_eV": 0.0, "states_at_fermi_level_with_spin_orbit_per_eV_per_atom": 0.32, "dimensions_of_bonding": 3, "is_polar": false, "nearest_neighbours_Å": {"B–B": 1.73, "Cr–B": 2.21, "Ir–B": 2.25, "Ti–B": 2.42}, "neighbours": {"Ti": "4 B (2 at 2.42 and 2 at 2.56 Å), 8 Ir (4 at 2.70 and 4 at 2.82 Å), 2 Cr at 3.07 Å and 2 Ti at 3.25 Å", "Cr": "6 B (2 at 2.21 and 4 at 2.30 Å), 2 Cr at 2.59 Å, 4 Ir at 2.68 Å and 2 Ti at 3.07 Å", "Ir": "3 B (2 at 2.25 and 1 at 2.26 Å), 2 Cr at 2.68 Å, 3 Ir (2 at 2.69 and 1 at 2.76 Å) and 4 Ti (2 at 2.70 and 2 at 2.82 Å)", "B1": "3 B at 1.73 Å and 6 Cr at 2.21 Å", "B2": "6 Ir at 2.25 Å and 3 Ti at 2.56 Å [BIr₆Ti₃ tricapped trigonal prism]", "B3": "1 B at 1.73 Å, 2 Ir at 2.26 Å, 4 Cr at 2.30 Å and 2 Ti at 2.42 Å"}, "lowest_mixture_of_other_formulas": [{"formula": "Ti4Ir12B", "space_group": "P4/mmm", "share_of_atoms": 0.443, "formation_energy_eV_per_atom": -0.791, "structure_is_from": "our own calculations"}, {"formula": "CrB", "space_group": "I4_1/amd", "share_of_atoms": 0.333, "formation_energy_eV_per_atom": -0.424, "structure_is_from": "the Materials Project"}, {"formula": "TiB2", "space_group": "P6/mmm", "share_of_atoms": 0.188, "formation_energy_eV_per_atom": -1.115, "structure_is_from": "the Materials Project"}, {"formula": "Ir4B3", "space_group": "Fmm2", "share_of_atoms": 0.036, "formation_energy_eV_per_atom": -0.26, "structure_is_from": "our own calculations"}], "energy_above_that_mixture_meV_per_atom": 46}, "measured": ["Measured on TiCrIr2B2 (phase not stated): saturation moment per atom 0.0083 μB (2 K, at 5 T)."], "notes_on_the_results": {"notes": ["The formation energy is relative to ω-Ti (lower in r²SCAN than its usual form), antiferromagnetic bcc Cr, fcc Ir and α-rhombohedral B.", "The relaxed crystal is itself among the listed phases, one from the Materials Project, and the Materials Project or the COD lists a sample in its space group.", "The magnetic order is undecided, since most of the net moment is that of Cr spins, alone or in chains or layers, on which the other spins' couplings largely cancel, and no order was obtained that differs only in that these alternate.", "A non-collinear magnetic order, of which none was calculated, is likely to be lower.", "In its magnetic order, a distortion strains the crystal by up to 0.2% and shifts atoms by up to 0.03 Å, which is averaged out in the structure that is given."]}, "run_times": {"relaxation_and_ground_state": ["r²SCAN single point, 2 runs (18 atoms): 14 s (300 k-points, light settings) and 23 s (63 k-points, spin-polarised) on 4 vCPUs (AMD EPYC).", "r²SCAN single point, 19 runs (spin-polarised): from 12 s (18 atoms, 300 k-points, light settings) to 1.7 min (36 atoms, 216 k-points, light settings) on 16 vCPUs (AMD EPYC), summing to 15 min.", "r²SCAN relaxation, 5 runs: from 27 s (18 atoms, 300 k-points, 7 steps) to 2.0 min (36 atoms, 96 k-points, spin-polarised, 6 steps) on 16 vCPUs (AMD EPYC), summing to 5.3 min.", "r²SCAN single point with band energies (18 atoms, 540 k-points, bands at 206 k-points, spin-polarised): 79 s on 16 vCPUs (AMD EPYC).", "r²SCAN single point with density of states (18 atoms, 108 k-points, 864-point k-mesh for the density of states, spin-polarised): 45 s on 16 vCPUs (AMD EPYC).", "r²SCAN+SOC single point with density of states (18 atoms, 108 k-points, 864-point k-mesh for the density of states): 7.6 min on 16 vCPUs (AMD EPYC).", "Together these used 8.1 vCPU-hours."]}}